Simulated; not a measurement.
{"formula": "FeVO4", "space_group": "P2/c", "property": "electronic permittivity and Born charges", "method": {"name": "HSE06 perturbation theory, with the ions held, on the structure from r²SCAN+U (U = 2.5 eV on Fe and 1 eV on V), in its magnetic order", "program": "dft", "known_error": "In our tests of HSE06 on 15 magnetic insulators, beside four in which it gave no value or didn't finish, the electronic permittivity was typically 6% from the measured one, and no crystal's mean error was much over 10%, except in two compounds of Eu, whose values were 20 and 51% too high."}, "notes": ["The indices and the reflectance, at normal incidence, hold well below the gap and above the vibrations, and the polarisability is by Clausius and Mossotti's relation. A single permittivity is a mean over directions, and the single index and the reflectance follow from the mean electronic permittivity. The principal indices are listed lowest first, and the birefringence is their spread.", "Tensors have x along a and y in the plane of a and b, and a Born tensor is that of the atom at its site's listed position, with a row for each direction of the field. An element's sites are numbered in the structure's order.", "The structure's stability wasn't tested in HSE06.", "The remaining notes are on the crystal's structure and ground state.", "In our tests on oxides, the gap in r²SCAN with a U missed measured ones by 0.5 eV on average, and was about as often too wide as too narrow.", "r²SCAN+U can choose the wrong magnetic order, or give one to a crystal that really has none."], "caution": "The crystal's structure or ground state is in some doubt; see the notes after the results.", "values": {"electronic_permittivity": 7.09, "refractive_index": 2.66, "principal_refractive_indices": [2.453, 2.705, 2.819], "birefringence": 0.365, "reflectance_below_the_gap": 0.206, "electronic_polarisability_Å3_per_formula_unit": 9.52, "electronic_permittivity_tensor": [[7.83, 0, -0.24], [0, 6.02, 0], [-0.24, 0, 7.43]], "born_charges_e": [{"site": "Fe", "mean": 4.7, "tensor": [[5.66, 0, -0.17], [0, 3.96, 0], [-0.21, 0, 4.48]]}, {"site": "V", "mean": 6.69, "tensor": [[6.8, 0, 0.08], [0, 5.56, 0], [0.01, 0, 7.7]]}, {"site": "O1", "mean": -2.81, "tensor": [[-3.36, -1.78, -1.43], [-1.53, -2.59, -0.61], [-1.33, -0.51, -2.47]]}, {"site": "O2", "mean": -2.89, "tensor": [[-2.87, -0.8, 1.48], [-0.57, -2.17, -0.43], [1.43, -0.47, -3.62]]}]}, "structure": {"cell": {"a": 4.504, "b": 5.512, "c": 4.796, "beta": 90.55}, "sites": [["Fe", "2e", 0, 0.1818, 0.25], ["V", "2f", 0.5, 0.6808, 0.25], ["O", "4g", 0.242, 0.124, 0.597], ["O", "4g", 0.28, 0.389, 0.0636]], "relaxed_in": "r²SCAN+U (U = 2.5 eV on Fe and 1 eV on V)", "starting_structure": "a calculated one from the Open Quantum Materials Database"}, "ground_state": {"method": "r²SCAN+U", "program": "dft", "energy_above_hull_meV_per_atom": 31, "magnetic_order": "antiferromagnetic"}, "notes_on_the_results": {"notes": ["The remaining notes are on the crystal's structure and ground state.", "Another structure of this formula, a measured one (COD 1525160) in space group P-1, lies 30 meV per atom below the crystal."]}, "run_times": {"this_property": ["HSE06 single point (24 atoms, 16 k-points, spin-polarised): 39 s on 16 vCPUs (AMD EPYC).", "HSE06 DFPT permittivity and Born charges with their ground state (24 atoms, 16 k-points, spin-polarised): 17 min on 16 vCPUs (AMD EPYC).", "Together these used 4.6 vCPU-hours."]}}